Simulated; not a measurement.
{"formula": "K3CuCl5", "space_group": "I422", "property": "orbital make-up of the electronic states", "method": {"name": "r²SCAN+U+rVV10 (U = 3 eV on Cu), with Löwdin's projections of the states", "program": "our DFT code", "known_error": "In our tests on eleven compounds of Cr to Ni, VASP's U, which acts on other orbitals than our DFT code's, gave the d states 1 to 9 points more of the valence edge, in one made the lowest empty state another band's, and moved the d states' centre up by up to 0.4 eV and the anion's p down by up to 0.6 in the five where those were compared, while another choice of orbitals often changes a share by 10 to 60% of itself."}, "notes": ["Our DFT code projects the states on free atoms' orbitals, made orthogonal by Löwdin's method, and our own script averages over energy, so counts and shares are approximate.", "A shell's centre is the mean energy of the middle 80% of its filled states, over all its element's atoms, and its marks are the means around their 10% and 90% points. Its count includes its share of the bonds, so a formally empty shell has one too.", "Energies are from the valence-band top, and states are counted down to −12 eV, or −17 for K 3p and Cl 3p. A shell may have gaps between its marks, so its centre is a mean and needn't be a level. Weight in a distant band can pull a mark far out, and the centre too.", "The U lowers the filled states of the shell that it acts on and raises the empty ones, so these figures depend on its size.", "The shares of the highest filled and the lowest empty state are means over any states that are degenerate with them. Those within 0.3 eV can differ, since a flatter band nearby can outweigh that state.", "The rest of the states lies in shells that aren't named, such as most elements' outer s, or in no orbital, as between the atoms. Most metals' empty p shells aren't projected on, so their neighbours' counts and shares take in part of that weight.", "The remaining notes are on the crystal's structure and ground state.", "In our tests on five chlorides and bromides, the gap in r²SCAN with a U was up to 1.5 eV too narrow.", "r²SCAN+U+rVV10 can choose the wrong magnetic order, or give one to a crystal that really has none.", "With a U, an order of the d orbitals can distort a crystal far more than it really does."], "caution": "The crystal's structure or ground state is in some doubt; see the notes after the results.", "structure": {"cell": {"a": 8.246, "c": 14.232}, "sites": [["K", "2a", 0, 0, 0], ["K", "2b", 0, 0, 0.5], ["K", "8j", 0.1644, 0.6644, 0.25], ["Cu", "4c", 0, 0.5, 0], ["Cl", "4e", 0, 0, 0.281], ["Cl", "16k", 0.1188, 0.3319, 0.1021]], "relaxed_in": "r²SCAN+U+rVV10 (U = 3 eV on Cu)", "starting_structure": "a calculated one from the Alexandria database"}, "values": {"filled_shells": {"K 3p": {"electrons_per_atom": 6.0, "centre_eV": -11.48, "lower_mark_eV": -11.9, "upper_mark_eV": -11.3}, "Cu 3d": {"electrons_per_atom": 9.3, "centre_eV": -3.52, "lower_mark_eV": -4.8, "upper_mark_eV": -1.1}, "Cl 3p": {"electrons_per_atom": 5.7, "centre_eV": -1.36, "lower_mark_eV": -3.3, "upper_mark_eV": -0.2}}, "shares_within_0.3_eV_of_the_valence_band_top_percent": {"Cl 3p": 96, "Cu 3d": 2, "the rest": 2}, "shares_within_0.3_eV_of_the_conduction_band_bottom_percent": {"Cu 3d": 56, "Cl 3p": 41, "the rest": 3}, "shares_of_the_highest_filled_state_percent": {"Cl 3p": 98, "Cu 3d": 1, "the rest": 1}, "shares_of_the_lowest_empty_state_percent": {"Cu 3d": 58, "Cl 3p": 39, "the rest": 4}, "other_spins_edge_below_the_valence_band_top_eV": 0.03, "other_spins_edge_above_the_conduction_band_bottom_eV": 4.13, "top_and_bottom_have_opposite_spins": false}, "ground_state": {"method": "r²SCAN+U+rVV10", "program": "our DFT code", "energy_above_hull_meV_per_atom": 26, "magnetic_order": "ferromagnetic", "kind_of_order_is_decided_in_this_method": false}, "notes_on_the_results": {"notes": ["The highest energy at which K 3p holds most of the states is −11.08 eV, and the next band begins 5.70 eV above that.", "The remaining notes are on the crystal's structure and ground state.", "The crystal's relaxation moved far from the starting structure.", "The crystal's relaxation began in space group I4/mcm with 18 atoms in the primitive cell, and didn't keep that symmetry.", "The magnetic order is undecided, since the lowest states are too close to rank with confidence.", "The electrons with a U may settle in several states, and this is the lowest that a search found in this cell."]}, "run_times": {"this_property": ["Our DFT code, r²SCAN+U+rVV10 single point with density of states (18 atoms, 4×4×4 k-mesh, 8×8×8 k-mesh for the density of states, spin-polarised): 2.3 min on 16 vCPUs (Intel Xeon)."]}}